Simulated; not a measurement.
{"formula": "CsNaMoO4·2H2O", "space_group": "P2_12_12_1", "property": "surface energy and band edges", "of": {"face": "(0 1 0)", "termination": "half a plane of O, with H at 0.24 Å, half a plane of O at 1.01 Å and MoOH at 1.24 Å beneath it as cut"}, "method": {"name": "r²SCAN on a slab, with HSE06 for the band edges that are marked so", "program": "dft", "known_error": "In our tests on ten faces, ionisation energies were on average 0.4 eV off in HSE06 and 0.8 in r²SCAN, and up to 1.1 and 1.7 too low (MgO), and seven faces' affinities 0.3 and 0.4 eV off on average, and up to 0.9 and 1.2; the surface energy is untested."}, "notes": ["The band edges are the crystal's own, and leave out the face's states in the gap.", "The cut isn't flat, but goes round some atoms.", "The slab is bare and stoichiometric. A learned potential (PET-OMat) chose its cut and starting positions, from which r²SCAN relaxed it, with its middle held. A reconstruction may have been missed.", "The remaining notes are on the crystal's structure and ground state.", "In a wide-gap oxide of Ti, V, Nb, Ta, Mo or W, the gap in r²SCAN is typically 0 to 15% below the measured edge of absorption, by our tests."], "structure": {"cell": {"a": 6.356, "b": 8.594, "c": 13.627}, "sites": [["Cs", "4a", 0.0659, 0.1442, 0.1406], ["Na", "4a", 0.1318, 0.2405, 0.4934], ["Mo", "4a", 0.0604, 0.089, 0.8608], ["O", "4a", 0.0395, 0.2675, 0.9246], ["O", "4a", 0.1001, 0.9396, 0.9478], ["O", "4a", 0.1209, 0.578, 0.9121], ["O", "4a", 0.1303, 0.707, 0.1288], ["O", "4a", 0.1766, 0.5569, 0.7056], ["O", "4a", 0.2262, 0.9004, 0.2782], ["H", "4a", 0.1332, 0.5848, 0.8407], ["H", "4a", 0.0909, 0.4671, 0.9228], ["H", "4a", 0.1709, 0.7801, 0.181], ["H", "4a", 0.1825, 0.6065, 0.1527]], "relaxed_in": "r²SCAN", "starting_structure": "a measured one from the Crystallography Open Database", "slab": {"atoms": 156, "thickness_A": 25.8, "surface_cell": {"a": 6.36, "b": 13.63, "gamma": 90.0}}}, "values": {"surface_energy_J_per_m2": 0.36, "ionisation_energy_eV": 7.03, "electron_affinity_eV": 1.92, "ionisation_energy_hse06_eV": 7.8, "electron_affinity_hse06_eV": 1.58, "gap_at_face_eV": 4.28, "filled_surface_states_above_valence_top_eV": 0.83, "tensile_surface_stress_averaged_over_directions_N_per_m": -0.2, "outer_atoms_move_out_from_slab_middle_A": {"O": -0.16}}, "ground_state": {"method": "r²SCAN", "program": "dft", "energy_above_hull_meV_per_atom": 0, "magnetic_order": "none"}, "notes_on_the_results": {"notes": ["The cut breaks 4.6 Na–O (2.38 to 2.40 Å) and 2.3 Cs–O (2.99 Å) bonds per nm², besides 6.9 Cs–O (3.49 to 3.78 Å) and 2.3 O–H (1.75 Å) contacts and 2.3 H···O (1.82 Å) hydrogen bonds, for the two new faces together."]}, "run_times": {"this_property": ["The learned potential PET-OMat, first guess at the structure, which DFT may not use (52 atoms): 14 s on 4 vCPUs (AMD EPYC).", "The learned potential PET-OMat, screening and relaxations of candidate slabs, 4 runs: from 4.4 min (at most 128 atoms, 1 face) to 19 min (at most 200 atoms, 6 faces) on 16 vCPUs (AMD EPYC), summing to 44 min.", "r²SCAN relaxation in a fixed cell, 8 runs (cell with vacuum): from 27 s (52 atoms, 6 k-points, 7 steps) to 4.3 min (156 atoms, 6 k-points, 7 steps) on 16 vCPUs, summing to 13 min.", "r²SCAN single point, 13 runs: from 10 s (52 atoms, 24 k-points) to 2.5 min (156 atoms, 8 k-points, cell with vacuum) on 16 vCPUs, summing to 10 min.", "r²SCAN single point, 2 runs (52 atoms, 4 k-points, cell with vacuum): 47 s each on 4 vCPUs (Intel Xeon).", "r²SCAN single point with band energies, 5 runs: from 8 s (52 atoms, 18 k-points, bands at 1 k-point) to 3.5 min (104 atoms, 12 k-points, bands at 16 k-points, cell with vacuum) on 16 vCPUs, summing to 9.1 min.", "r²SCAN single point with band energies (52 atoms, 8 k-points, bands at 1 k-point): 26 s on 4 vCPUs (Intel Xeon).", "HSE06 single point with band energies (52 atoms, 8 k-points, bands at 3 k-points): 39 s on 32 vCPUs (Intel Xeon).", "HSE06 single point, 4 runs (cell with vacuum): from 26 s (52 atoms, 4 k-points) to 70 s (104 atoms, 2 k-points) on 16 vCPUs (AMD EPYC), summing to 2.9 min.", "Together these used 22 vCPU-hours.", "These runs were for 4 cuts of its faces together."]}}